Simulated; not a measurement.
{"formula": "C10H18N2O2", "space_group": "P-1", "property": "relaxed structure and formation energy", "method": {"name": "r²SCAN+rVV10", "program": "dft", "known_error": "On molecular and organic crystals with hydrogen in our tests, none with a Hubbard U, it put 14 formation energies 0.1 eV per atom below their measured enthalpies, and made volumes 5% too small, on average. Its competing phases and elements may have used any of our builds. Put on one zero, their energies agreed within 0.13 meV per atom in nine of ten, but about one magnetic run in fifty ended in another state."}, "notes": ["The hull is built from a list of measured and predicted phases of these elements, in the same method. Most of those were relaxed by a learned potential and then loosely by DFT, which in a few left the potential's cell as it was.", "The formation energy leaves out zero-point energy, which matters with so much hydrogen.", "The cohesive energy is relative to free atoms, and not to free molecules.", "An organic compound can lie far above the hull and still keep, since its bonds change only over high barriers.", "The groups are judged by their atoms' distances, and leave out bonds to metals.", "A label such as C1 counts that element's sites, in the structure's order.", "The formation energy is relative to graphite, H₂ molecules, O₂ molecules and N₂ molecules.", "In a crystal of molecules, the gap in r²SCAN+rVV10 was typically 35 to 45% narrower than by G₀W₀ in our tests."], "structure": {"cell": {"a": 7.019, "b": 7.182, "c": 11.379, "alpha": 88.26, "beta": 73.13, "gamma": 83.1}, "sites": [["C", "2i", 0.0608, 0.2704, 0.1873], ["C", "2i", 0.0575, 0.9405, 0.3387], ["C", "2i", 0.0651, 0.6163, 0.5977], ["C", "2i", 0.1147, 0.729, 0.6967], ["C", "2i", 0.1299, 0.9286, 0.648], ["C", "2i", 0.1328, 0.8674, 0.1144], ["C", "2i", 0.2122, 0.9452, 0.2123], ["C", "2i", 0.2513, 0.1505, 0.1843], ["C", "2i", 0.3098, 0.6345, 0.7163], ["C", "2i", 0.4053, 0.8274, 0.2174], ["H", "2i", 0.0095, 0.0551, 0.8889], ["H", "2i", 0.0189, 0.7986, 0.3604], ["H", "2i", 0.0464, 0.4732, 0.6299], ["H", "2i", 0.0703, 0.3216, 0.4238], ["H", "2i", 0.1087, 0.7206, 0.1327], ["H", "2i", 0.1271, 0.9802, 0.4077], ["H", "2i", 0.1495, 0.4672, 0.9442], ["H", "2i", 0.1898, 0.6111, 0.5136], ["H", "2i", 0.24, 0.8747, 0.0233], ["H", "2i", 0.2936, 0.4889, 0.7432], ["H", "2i", 0.3133, 0.1998, 0.2543], ["H", "2i", 0.3508, 0.7054, 0.7873], ["H", "2i", 0.3614, 0.1618, 0.0952], ["H", "2i", 0.3784, 0.6814, 0.2385], ["H", "2i", 0.4316, 0.6331, 0.6311], ["H", "2i", 0.4496, 0.138, 0.4825], ["H", "2i", 0.4633, 0.8796, 0.288], ["H", "2i", 0.4786, 0.1724, 0.8706], ["O", "2i", 0.2026, 0.3779, -0.0016], ["O", "2i", 0.307, 0.1451, 0.5324], ["N", "2i", 0.0345, 0.3758, 0.0996], ["N", "2i", 0.304, 0.9668, 0.5862]], "relaxed_in": "r²SCAN+rVV10", "before_relaxation": {"source": "a measured one from the Crystallography Open Database", "space_group": "P-1", "cell": {"a": 7.136, "b": 7.281, "c": 11.654, "alpha": 87.88, "beta": 72.19, "gamma": 82.8}, "sites": [["C", "2i", 0.0588, 0.2703, 0.1871], ["C", "2i", 0.0596, 0.9453, 0.3389], ["C", "2i", 0.066, 0.6136, 0.6019], ["C", "2i", 0.1143, 0.728, 0.6968], ["C", "2i", 0.1279, 0.9254, 0.6474], ["C", "2i", 0.133, 0.8698, 0.1191], ["C", "2i", 0.2116, 0.9491, 0.213], ["C", "2i", 0.2492, 0.1513, 0.1823], ["C", "2i", 0.3094, 0.6373, 0.7146], ["C", "2i", 0.4049, 0.8338, 0.2163], ["H", "2i", 0.0039, 0.0483, 0.8822], ["H", "2i", 0.022, 0.8056, 0.3582], ["H", "2i", 0.0504, 0.4733, 0.634], ["H", "2i", 0.0708, 0.3239, 0.4124], ["H", "2i", 0.1058, 0.728, 0.1422], ["H", "2i", 0.1277, 0.982, 0.4049], ["H", "2i", 0.1512, 0.465, 0.949], ["H", "2i", 0.1854, 0.612, 0.5178], ["H", "2i", 0.2418, 0.8735, 0.0311], ["H", "2i", 0.295, 0.4956, 0.7438], ["H", "2i", 0.3136, 0.2029, 0.2458], ["H", "2i", 0.3439, 0.7135, 0.7824], ["H", "2i", 0.3536, 0.1577, 0.0929], ["H", "2i", 0.3781, 0.6912, 0.238], ["H", "2i", 0.428, 0.6396, 0.6304], ["H", "2i", 0.438, 0.1303, 0.48], ["H", "2i", 0.4575, 0.8888, 0.2841], ["H", "2i", 0.4846, 0.1615, 0.8711], ["O", "2i", 0.2008, 0.3741, 0.0001], ["O", "2i", 0.3008, 0.1418, 0.5335], ["N", "2i", 0.0323, 0.375, 0.1011], ["N", "2i", 0.3009, 0.9641, 0.586]]}}, "values": {"formation_energy_eV_per_atom": -0.161, "energy_above_hull_meV_per_atom": 214, "cohesive_energy_eV_per_atom": 4.36, "band_gap_eV": 4.57, "gap_is_direct": false, "least_direct_gap_eV": 4.59, "density_g_per_cm3": 1.21, "volume_Å3_per_atom": 8.52, "magnetic_order": "none", "covalent_groups_of_non_metals_per_formula_unit": {"C10H18N2O2": 1}, "dimensions_of_bonding": 0, "is_polar": false, "nearest_neighbours_Å": {"H–O": 0.99, "C–H": 1.09, "C–N": 1.28, "C–C": 1.49}, "neighbours": {"C1 and C5": "1 N at 1.28 Å and 2 C at 1.49 to 1.53 Å", "C2 and C8": "2 H at 1.09 to 1.10 Å (107 to 108° apart) and 2 C at 1.49 to 1.54 Å (C–C–C 110 to 114°)", "C3, C6, C9 and C10": "3 H at 1.09 Å and 1 C at 1.52 to 1.55 Å", "C4 and C7": "4 C at 1.52 to 1.55 Å", "H1, H2, H3, H4, H5, H6, H8, H9, H10, H11, H12, H13, H14, H15, H17 and H18": "1 C at 1.09 to 1.10 Å", "H7 and H16": "1 O at 0.99 Å, facing 1 N at 1.76 to 1.78 Å (O–H···N 156 to 157°)", "O1 and O2": "1 H at 0.99 Å and 1 N at 1.39 to 1.40 Å", "N1 and N2": "1 C at 1.28 Å and 1 O at 1.39 to 1.40 Å (C–N–O 114 to 115°)"}, "lowest_mixture_of_other_formulas": [{"formula": "NH3·H2O", "space_group": "Pbca", "share_of_atoms": 0.438, "formation_energy_eV_per_atom": -0.675}, {"formula": "CH4", "space_group": "I-43m", "share_of_atoms": 0.312, "formation_energy_eV_per_atom": -0.258, "structure_is_from": "the Materials Project"}, {"formula": "C", "share_of_atoms": 0.25}], "energy_above_that_mixture_meV_per_atom": 214}, "measured": ["Measured at 100 K: a = 7.136 Å, b = 7.281 Å, c = 11.654 Å, α = 87.88°, β = 72.19° and γ = 82.80° (Marsman et al., Journal of the Chemical Society, Perkin Transactions 2, 2000; COD 7213205). The relaxed volume is 4.7% smaller. In the measured cell, the relaxed fractional coordinates put every atom but H within 0.06 Å of its measured place, and every H within 0.14 Å. A measured place of H is often rough, above all where it was found with X-rays, which hardly see H and put it too near the atom that it is bonded to."], "notes_on_the_results": {"notes": ["DFT reaches this structure both by itself and after a learned potential has taken the relaxation's first steps. No distortion of lower symmetry was looked for, except any that an order of spins or orbitals brings, so the crystal may be unstable against one.", "The strongest bonds, judged by their lengths, form separate C₁₀H₁₈O₂N₂ groups, and the shortest contact between those is H–N at 1.76 Å. Between atoms other than H it is O–N at 2.71 Å.", "No other structure of this formula was found to lie lower.", "No moments survive from a start with parallel spins.", "The band gap is indirect, from a point near k = (0.28, 0.01, 0.02) to a point near k = (0.45, −0.18, 0.24). At their nearest, the two edges' k-points lie 0.25 Å⁻¹ apart. The least direct gap lies at the zone-boundary point k = (0.5, 0, 0). Here k is in the reciprocal axes of the conventional cell."]}, "run_times": {"relaxation_and_ground_state": ["The learned potential PET-MAD, first guess at the structure, which DFT may not use (64 atoms): 41 s on 4 vCPUs (AMD EPYC).", "r²SCAN+rVV10 single point, 2 runs (64 atoms, 24 k-points, spin-polarised): 13 to 15 s each on 16 vCPUs (AMD EPYC).", "r²SCAN+rVV10 relaxation, 4 runs (64 atoms): from 10 s (24 k-points, 2 steps) to 38 s (24 k-points, 14 steps) on 16 vCPUs (AMD EPYC), summing to 88 s.", "r²SCAN+rVV10 single point with band energies, 2 runs (64 atoms, 24 k-points): 22 s (bands at 52 k-points) and 31 s (bands at 82 k-points) on 16 vCPUs (AMD EPYC).", "Together these used 48 vCPU-minutes."]}}